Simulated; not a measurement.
{"formula": "LaZn2Al4", "space_group": "Cmmm", "property": "electric field gradients and quadrupole couplings", "method": {"name": "r²SCAN", "program": "dft", "known_error": "In our tests on 74 crystals, 83 quadrupole couplings of various elements lay typically 10% from the measured ones, and within 25% four times in five, though small ones can be far off."}, "notes": ["The gradients are for atoms at rest. Vzz is the tensor's principal value of largest size. A coupling is the size of eQVzz/h, for the isotope's tabulated quadrupole moment Q (Stone, IAEA, INDC(NDS)-0833, 2021). A site's number counts its element's sites in the structure's order."], "caution": "Some of these results are doubtful; see the notes after them.", "structure": {"cell": {"a": 4.266, "b": 14.551, "c": 4.231}, "sites": [["La", "2a", 0, 0, 0], ["Zn", "4j", 0, 0.4146, 0.5], ["Al", "4i", 0, 0.3123, 0], ["Al", "4j", 0, 0.1855, 0.5]], "relaxed_in": "r²SCAN", "starting_structure": "a calculated one from the Alexandria database"}, "values": {"sites": {"La": {"Vzz_1e21_V_per_m2": 4.07, "asymmetry": 0.09, "isotope": "139La", "quadrupole_coupling_size_MHz": 20.3, "highest_NQR_line_MHz": 4.34}, "Zn": {"Vzz_1e21_V_per_m2": 0.85, "asymmetry": 0.49, "isotope": "67Zn", "quadrupole_coupling_size_MHz": 2.51, "highest_NQR_line_MHz": 0.721}, "Al1": {"Vzz_1e21_V_per_m2": 1.26, "asymmetry": 0.74, "Vzz_axis": "along a", "isotope": "27Al", "quadrupole_coupling_size_MHz": 4.48, "highest_NQR_line_MHz": 1.23}, "Al2": {"Vzz_1e21_V_per_m2": 1.41, "asymmetry": 0.74, "Vzz_axis": "along c", "isotope": "27Al", "quadrupole_coupling_size_MHz": 4.99, "highest_NQR_line_MHz": 1.38}}}, "ground_state": {"method": "r²SCAN", "program": "dft", "energy_above_hull_meV_per_atom": 60, "magnetic_order": "none"}, "notes_on_the_results": {"notes": ["By Löwdin's projections, Al1's p orbital along the axis of Vzz holds 0.68 electrons, and the two across it 0.84 each on average; Al2's p orbital along the axis of Vzz holds 0.66 electrons, and the two across it 0.83 each on average. These counts move charge from anions to cations, so they compare only between sites with like neighbours, and to about 0.03 electron. In our tests an imbalance of under 0.2 electron followed the gradient poorly.", "At La and Zn, a coarser mesh of k-points may change the gradient by up to a quarter, or by 0.04 × 10²¹ V/m² where it is small."]}, "run_times": {"this_property": ["r²SCAN single point with electric field gradients, 2 runs (7 atoms): 10 s (1,500 k-points) and 17 s (3,200 k-points) on 16 vCPUs (AMD EPYC).", "r²SCAN single point (7 atoms, 672 k-points): 20 s on 4 vCPUs (AMD EPYC).", "Together these used 8.5 vCPU-minutes."]}}